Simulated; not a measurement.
{"formula": "Zr5Si2Sb", "space_group": "I4/mcm", "property": "Bader charges", "method": {"name": "r²SCAN, with Bader's analysis of the density", "program": "our DFT code", "known_error": "In our tests on over 100 crystals, our DFT code's and VASP's mean charges of an element differed by 0.01 e in the median, and by about 0.3 e at most, in perchlorates, where our DFT code's match a calculation with all the electrons."}, "notes": ["Sites are numbered by element in the order of the structure's list, and are given only where an element's atoms differ by 0.05 e or more.", "A Bader charge is not an oxidation state: in a salt it's usually smaller, and in an alloy it also counts how the atoms share the space.", "Our own script averages the atoms' charges, and gives any maximum of the density on a bond between two like atoms of a non-metal or metalloid to those atoms.", "Electrons between the atoms, as in an electride, count as an atom's unless the density has a maximum there.", "The values leave out spin–orbit coupling."], "values": {"mean_charges_e": {"Zr": 1.1, "Si": -1.8, "Sb": -1.88}, "charges_of_unlike_sites_e": {"Zr1": 1.01, "Zr2": 1.12}, "mean_basin_volumes_Å3": {"Zr": 17.2, "Si": 22.2, "Sb": 31.3}}, "structure": {"cell": {"a": 7.069, "c": 12.949}, "sites": [["Zr", "4c", 0, 0, 0], ["Zr", "16l", 0.166, 0.666, 0.1403], ["Si", "8h", 0.3718, 0.8718, 0], ["Sb", "4a", 0, 0, 0.25]], "relaxed_in": "r²SCAN", "starting_structure": "a calculated one from the Alexandria database"}, "ground_state": {"method": "r²SCAN", "program": "our DFT code", "energy_above_hull_meV_per_atom": 0, "magnetic_order": "none"}, "run_times": {"this_property": ["Our DFT code, r²SCAN single point with Bader charges (16 atoms, 288 k-points): 46 s on 4 vCPUs (AMD EPYC)."]}}